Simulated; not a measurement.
{"formula": "C8H7NO3", "space_group": "Pc", "property": "electric field gradients and quadrupole couplings", "method": {"name": "r²SCAN+rVV10", "program": "dft", "known_error": "In our tests on 74 crystals, 83 quadrupole couplings of various elements lay typically 10% from the measured ones, and within 25% four times in five, though small ones can be far off."}, "notes": ["The gradients are for atoms at rest. Vzz is the tensor's principal value of largest size. A coupling is the size of eQVzz/h, for the isotope's tabulated quadrupole moment Q (Stone, IAEA, INDC(NDS)-0833, 2021). A site's number counts its element's sites in the structure's order.", "Our tests had no ²H, and no ¹⁴N in a molecule. Where water or a CH₃, NH₃ or NH₄ group turns, a measured coupling is an average, and can be far smaller.", "The remaining notes are on the crystal's structure and ground state.", "In a crystal of molecules, the gap in r²SCAN+rVV10 was typically 35 to 45% narrower than by G₀W₀ in our tests."], "caution": "Some of these results are doubtful; see the notes after them.", "structure": {"cell": {"a": 8.115, "b": 3.671, "c": 11.431, "beta": 89.7}, "sites": [["C", "2a", 0, 0.0373, 0], ["C", "2a", 0.1656, 0.1531, 0.0368], ["C", "2a", 0.2172, 0.0759, 0.1503], ["C", "2a", 0.2745, 0.3252, 0.9594], ["C", "2a", 0.375, 0.1617, 0.1866], ["C", "2a", 0.4326, 0.4101, 0.9942], ["C", "2a", 0.4841, 0.3278, 0.1078], ["C", "2a", 0.7363, 0.3211, 0.2283], ["H", "2a", 0.132, 0.0559, 0.7101], ["H", "2a", 0.2348, 0.3911, 0.8715], ["H", "2a", 0.4148, 0.0969, 0.2742], ["H", "2a", 0.5176, 0.4576, 0.4342], ["H", "2a", 0.7085, 0.4144, 0.5792], ["H", "2a", 0.8613, 0.4331, 0.2247], ["H", "2a", 0.8487, -0.0305, 0.3713], ["O", "2a", 0.69, 0.1196, 0.309], ["O", "2a", 0.9075, 0.1413, 0.563], ["O", "2a", 0.96, 0.1365, 0.8926], ["N", "2a", 0.6451, 0.4254, 0.1368]], "relaxed_in": "r²SCAN+rVV10", "starting_structure": "a measured one from the Crystallography Open Database"}, "values": {"sites": {"C1": {"Vzz_1e21_V_per_m2": 3.61, "asymmetry": 0.88}, "C2": {"Vzz_1e21_V_per_m2": 1.84, "asymmetry": 0.76}, "C3": {"Vzz_1e21_V_per_m2": 3.5, "asymmetry": 0.06}, "C4": {"Vzz_1e21_V_per_m2": 3.28, "asymmetry": 0.08}, "C5": {"Vzz_1e21_V_per_m2": 2.5, "asymmetry": 0.37}, "C6": {"Vzz_1e21_V_per_m2": 2.44, "asymmetry": 0.3}, "C7": {"Vzz_1e21_V_per_m2": -3.21, "asymmetry": 0.24}, "C8": {"Vzz_1e21_V_per_m2": 3.88, "asymmetry": 0.66}, "H1": {"Vzz_1e21_V_per_m2": 2.81, "asymmetry": 0.05, "isotope": "2H", "quadrupole_coupling_size_MHz": 0.194, "highest_NQR_line_MHz": 0.148}, "H2": {"Vzz_1e21_V_per_m2": 2.86, "asymmetry": 0.04, "isotope": "2H", "quadrupole_coupling_size_MHz": 0.198, "highest_NQR_line_MHz": 0.15}, "H3": {"Vzz_1e21_V_per_m2": 2.88, "asymmetry": 0.06, "isotope": "2H", "quadrupole_coupling_size_MHz": 0.199, "highest_NQR_line_MHz": 0.152}, "H4": {"Vzz_1e21_V_per_m2": 2.77, "asymmetry": 0.1, "isotope": "2H", "quadrupole_coupling_size_MHz": 0.191, "highest_NQR_line_MHz": 0.148}, "H5": {"Vzz_1e21_V_per_m2": 3.09, "asymmetry": 0.19, "isotope": "2H", "quadrupole_coupling_size_MHz": 0.214, "highest_NQR_line_MHz": 0.17}, "H6": {"Vzz_1e21_V_per_m2": 2.54, "asymmetry": 0.07, "isotope": "2H", "quadrupole_coupling_size_MHz": 0.176, "highest_NQR_line_MHz": 0.135}, "H7": {"Vzz_1e21_V_per_m2": 2.25, "asymmetry": 0.12, "isotope": "2H", "quadrupole_coupling_size_MHz": 0.155, "highest_NQR_line_MHz": 0.121}, "O1": {"Vzz_1e21_V_per_m2": -13.7, "asymmetry": 0.35, "isotope": "17O", "quadrupole_coupling_size_MHz": 8.46, "highest_NQR_line_MHz": 2.48}, "O2": {"Vzz_1e21_V_per_m2": -14.0, "asymmetry": 0.26, "isotope": "17O", "quadrupole_coupling_size_MHz": 8.66, "highest_NQR_line_MHz": 2.56}, "O3": {"Vzz_1e21_V_per_m2": 12.5, "asymmetry": 0.22, "isotope": "17O", "quadrupole_coupling_size_MHz": 7.72, "highest_NQR_line_MHz": 2.29}, "N": {"Vzz_1e21_V_per_m2": -5.91, "asymmetry": 0.46, "Vzz_axis": "at 88° to the line to its nearest atom, an H", "isotope": "14N", "quadrupole_coupling_size_MHz": 2.92, "highest_NQR_line_MHz": 2.52}}}, "ground_state": {"method": "r²SCAN+rVV10", "program": "dft", "energy_above_hull_meV_per_atom": 175, "magnetic_order": "none"}, "notes_on_the_results": {"notes": ["By Löwdin's projections, N's p orbital along the axis of Vzz holds 1.54 electrons, and the two across it 1.25 each on average. These counts move charge from anions to cations, so they compare only between sites with like neighbours, and to about 0.03 electron. In our tests such counts followed large changes of a gradient, but not always those of about 10%.", "Where the asymmetry is near 1, Vzz's sign and axis say little.", "The remaining notes are on the crystal's structure and ground state.", "Its volume ends 7% smaller than in the measured structure from which it began. The calculation leaves out thermal and zero-point expansion."]}, "run_times": {"this_property": ["r²SCAN+rVV10 single point with electric field gradients (38 atoms, 120 k-points): 16 s on 16 vCPUs (AMD EPYC).", "r²SCAN+rVV10 single point (38 atoms, 120 k-points): 22 s on 16 vCPUs (AMD EPYC).", "Together these used 10 vCPU-minutes."]}}